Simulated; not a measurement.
{"formula": "C12H8Eu2N4O14", "space_group": "C2/c", "property": "electric field gradients and quadrupole couplings", "method": {"name": "r²SCAN+rVV10", "program": "dft", "known_error": "In our tests on 74 crystals, none a known magnet or with a U, 83 quadrupole couplings lay typically 10% from the measured ones, but small ones can be far off, and in four salts with nearly degenerate d orbitals Fe's Mössbauer splittings were mostly 1.6 to 3 times too large."}, "notes": ["The gradients are for atoms at rest. Vzz is the tensor's principal value of largest size. A coupling is the size of eQVzz/h, for the isotope's tabulated quadrupole moment Q (Stone, IAEA, INDC(NDS)-0833, 2021). A site's number counts its element's sites in the structure's order.", "Spin–orbit coupling is left out, which can move the gradients at and beside Eu. In our tests it moved some heavy elements' by next to nothing, and Bi's in Bi₂Se₃ by over half.", "The gradients are those of the magnetic state, whose order, uneven filling of the orbitals or slight distortion can give a site a gradient or an asymmetry that the structure's symmetry forbids. Where it makes a site's atoms differ, the largest is given. An NQR line leaves out the hyperfine field of that order, which would split it.", "Our tests had no ²H, and no ¹⁴N in a molecule. Where water or a CH₃, NH₃ or NH₄ group turns, a measured coupling is an average, and can be far smaller.", "The remaining notes are on the crystal's structure and ground state.", "r²SCAN puts Eu's filled 4f levels too high, which narrows the gap of a compound of divalent Eu or closes it, and its volume can be 5% too small. It also binds trivalent Eu too weakly, by about 0.6 eV for each Eu atom beyond its usual error, in our test against measurement.", "Beside the open 4f shell of trivalent Ce, Eu or Yb, the gap in r²SCAN+rVV10 usually opens at the 4f levels, and was 4 to 8 times too narrow in our tests on five oxides.", "r²SCAN+rVV10 can choose the wrong magnetic order, or give one to a crystal that really has none."], "caution": "Some of these results are doubtful; see the notes after them.", "structure": {"cell": {"a": 21.088, "b": 6.735, "c": 12.999, "beta": 104.47}, "sites": [["Eu", "8f", 0.1491, 0.0638, 0.1198], ["C", "8f", 0.0037, 0.0675, 0.9536], ["C", "8f", 0.0877, 0.4691, 0.2602], ["C", "8f", 0.1302, 0.3886, 0.4273], ["C", "8f", 0.1372, 0.2336, 0.3608], ["C", "8f", 0.1546, 0.4273, 0.5424], ["C", "8f", 0.171, 0.0409, 0.3815], ["O", "8f", 0.0465, 0.101, 0.6187], ["O", "8f", 0.0604, 0.1327, 0.9599], ["O", "8f", 0.1581, 0.3943, 0.0708], ["O", "8f", 0.1711, 0.2845, 0.6063], ["O", "8f", 0.1751, 0.0554, 0.7993], ["O", "8f", 0.1942, 0.0219, 0.9736], ["O", "8f", 0.2366, 0.3972, 0.8092], ["N", "8f", 0.0985, 0.4653, 0.8607], ["N", "8f", 0.1107, 0.2869, 0.2571], ["H", "8f", 0.0643, 0.4403, 0.6929], ["H", "8f", 0.0849, 0.3305, 0.8859], ["H", "8f", 0.2181, 0.3978, 0.7322], ["H", "8f", 0.2167, 0.2753, 0.8292]], "relaxed_in": "r²SCAN+rVV10", "starting_structure": "a measured one from the Crystallography Open Database"}, "values": {"sites": {"Eu": {"Vzz_1e21_V_per_m2": null}, "C1": {"Vzz_1e21_V_per_m2": 3.74, "asymmetry": 0.25}, "C2": {"Vzz_1e21_V_per_m2": -2.3, "asymmetry": 0.32}, "C3": {"Vzz_1e21_V_per_m2": -1.95, "asymmetry": 0.46}, "C4": {"Vzz_1e21_V_per_m2": -1.49, "asymmetry": 0.26}, "C5": {"Vzz_1e21_V_per_m2": 3.28, "asymmetry": 0.2}, "C6": {"Vzz_1e21_V_per_m2": 3.59, "asymmetry": 0.3}, "O1": {"Vzz_1e21_V_per_m2": -11.9, "asymmetry": 0.45, "isotope": "17O", "quadrupole_coupling_size_MHz": 7.39, "highest_NQR_line_MHz": 2.14}, "O2": {"Vzz_1e21_V_per_m2": -11.8, "asymmetry": 0.58, "isotope": "17O", "quadrupole_coupling_size_MHz": 7.28, "highest_NQR_line_MHz": 2.06}, "O3": {"Vzz_1e21_V_per_m2": -13.3, "asymmetry": 0.62, "isotope": "17O", "quadrupole_coupling_size_MHz": 8.26, "highest_NQR_line_MHz": 2.33}, "O4": {"Vzz_1e21_V_per_m2": -12.0, "asymmetry": 0.75, "isotope": "17O", "quadrupole_coupling_size_MHz": 7.42, "highest_NQR_line_MHz": 2.05}, "O5": {"Vzz_1e21_V_per_m2": -11.0, "asymmetry": 0.85, "isotope": "17O", "quadrupole_coupling_size_MHz": 6.84, "highest_NQR_line_MHz": 1.85}, "O6": {"Vzz_1e21_V_per_m2": -12.6, "asymmetry": 0.58, "isotope": "17O", "quadrupole_coupling_size_MHz": 7.8, "highest_NQR_line_MHz": 2.21}, "O7": {"Vzz_1e21_V_per_m2": -12.4, "asymmetry": 0.79, "isotope": "17O", "quadrupole_coupling_size_MHz": 7.69, "highest_NQR_line_MHz": 2.1}, "N1": {"Vzz_1e21_V_per_m2": -3.18, "asymmetry": 0.81, "Vzz_axis": "at 88° to the line to its nearest atom, an H", "isotope": "14N", "quadrupole_coupling_size_MHz": 1.57, "highest_NQR_line_MHz": 1.5}, "N2": {"Vzz_1e21_V_per_m2": -6.54, "asymmetry": 0.2, "Vzz_axis": "at 51° to its shortest bond (to C)", "isotope": "14N", "quadrupole_coupling_size_MHz": 3.23, "highest_NQR_line_MHz": 2.58}, "H1": {"Vzz_1e21_V_per_m2": 2.83, "asymmetry": 0.09, "isotope": "2H", "quadrupole_coupling_size_MHz": 0.195, "highest_NQR_line_MHz": 0.151}, "H2": {"Vzz_1e21_V_per_m2": 2.73, "asymmetry": 0.14, "isotope": "2H", "quadrupole_coupling_size_MHz": 0.189, "highest_NQR_line_MHz": 0.148}, "H3": {"Vzz_1e21_V_per_m2": 3.6, "asymmetry": 0.1, "isotope": "2H", "quadrupole_coupling_size_MHz": 0.249, "highest_NQR_line_MHz": 0.193}, "H4": {"Vzz_1e21_V_per_m2": 3.25, "asymmetry": 0.11, "isotope": "2H", "quadrupole_coupling_size_MHz": 0.225, "highest_NQR_line_MHz": 0.175}}}, "ground_state": {"method": "r²SCAN+rVV10", "program": "dft", "energy_above_hull_meV_per_atom": 109, "magnetic_order": "ferromagnetic", "kind_of_order_is_decided_in_this_method": false}, "notes_on_the_results": {"notes": ["In 10²¹ V/m², Vzz comes out as +6.56 (asymmetry 0.85) at Eu. That isn't given as a value, since the f shell isn't half full, and this calculation can't be relied on for which of its orbitals are filled.", "By Löwdin's projections, N1's p orbital along the axis of Vzz holds 1.45 electrons, and the two across it 1.25 each on average; N2's p orbital along the axis of Vzz holds 1.51 electrons, and the two across it 1.20 each on average. These counts move charge from anions to cations, so they compare only between sites with like neighbours, and to about 0.03 electron. In our tests such counts followed large changes of a gradient, but not always those of about 10%.", "Where the asymmetry is near 1, Vzz's sign and axis say little.", "The remaining notes are on the crystal's structure and ground state.", "Its Eu has a moment of about 6 μB, which marks it as trivalent, or nearly so. The real trivalent ion has no moment in its ground state, since its orbital moment, which is left out here, cancels its spin. r²SCAN+rVV10 also puts its one empty majority-spin 4f level at or just above the Fermi level, which closes any real gap or makes it far too narrow.", "The magnetic order is undecided, since the lowest states are too close to rank with confidence."]}, "run_times": {"this_property": ["r²SCAN+rVV10 single point with electric field gradients (80 atoms, 60 k-points, spin-polarised): 6.5 min on 16 vCPUs (AMD EPYC).", "r²SCAN+rVV10 single point (80 atoms, 60 k-points, spin-polarised): 5.5 min on 16 vCPUs (AMD EPYC).", "Together these used 3.2 vCPU-hours."]}}